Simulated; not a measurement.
{"material": "amorphous B₀.₉Ti₀.₁O₁.₅₅ on 4H-SiC", "family": "amorphous insulators on GaN and silicon carbide", "design": {"channel": "4H-SiC", "host": "B", "guest": "Ti", "share": 0.1, "nitrogen": 0}, "what": "one cell of amorphous B₀.₉Ti₀.₁O₁.₅₅", "formula": "Ti5B46O79", "method": "Quenched from the melt with the learned potential PET-MAD, which also gave the vibrations, and relaxed with its cell in r²SCAN (our DFT code). The gap with vibrations is from one snapshot, so its difference from the gap at rest is noisy. A gap is at Γ. It passes over one filled level for every 20 anions, and up to as many empty ones that are spread over fewer than ten atoms. The optical permittivity is from r²SCAN in VASP.", "check_against_measurements": {"summary": "Barriers for holes were compared with 18 photoemission values from three groups, mostly of simple oxides on GaN. A change of insulator within one group's values was 0.63 eV off, against 1.03 eV for predicting no change, but among the metal oxides alone it was hardly better than predicting no change. Barriers for electrons failed the same check (1.6 eV off, no better than no change), and oxynitrides, the interface's own dipole and the other properties are unchecked.", "properties": {"barrier for holes": {"bar": "missed, with an error in a change of 0.63 eV, where 0.5 was allowed and predicting no change gives 1.03", "least_change_taken_as_resolved": "0.65 eV"}}, "failed": {"barrier for electrons": "an error in a change of 1.63 eV, against a bar of 0.50 and 1.60 for predicting no change"}}, "known_limit": "Against 12 measured cases on GaN and SiC, ten of this method's conduction edges were within about 0.8 eV, as often high as low. MgO's was about 3 eV too low, and that of an oxide of Al and Ti 1.5 eV too high. So a change in the barrier for electrons between insulators was no better than predicting none.", "caveats": ["By our own rule, a cell is partly crystallised if its cations' strongest Bragg peak is over half a perfect crystal's. Glassy ones have 0.15 to 0.4 of it, and some lie between.", "The hybrid's gaps of these glasses can miss those of real films by about 2 eV either way. Silica's is 9.9 eV against a measured 8.9 (Afanas'ev and Stesmans, 2000), and MgO's barriers on GaN are 2.3 eV for holes and 0.1 for electrons, against a measured 1.2 and 2.8 (Supardan and colleagues, 2019)."], "quench_ps": 13.8, "partly_crystallised": false, "density_g_cm3": 1.645, "optical_permittivity_zz": 2.115, "gap_ev": {"r2scan": 4.703, "hse06": 6.081, "dielectric_dependent_pbe0": 9.354, "dielectric_dependent_pbe0_with_vibrations": 8.948}, "cations": {"B": {"anions_around": 2.978, "median_bond_angstrom": 1.367}, "Ti": {"anions_around": 4.4, "median_bond_angstrom": 1.821}}, "largest_force_left_ev_angstrom": 0.035, "structure_from_learned_potential": {"lattice_angstrom": [[12.313, 0.0, 0.0], [0.0, 12.313, 0.0], [0.0, 0.0, 12.313]], "sites_fractional": [["O", 0.8131, 0.6059, 0.1979], ["O", 0.2568, 0.2441, 0.9854], ["O", 0.6152, 0.8379, 0.9846], ["O", 0.8473, 0.8745, 0.7506], ["B", 0.9675, 0.8349, 0.0164], ["O", 0.1663, 0.0535, 0.2696], ["O", 0.0281, 0.1475, 0.9619], ["O", 0.128, 0.4992, 0.8965], ["O", 0.6501, 0.8676, 0.1738], ["B", 0.9848, 0.8946, 0.1985], ["O", 0.6575, 0.7217, 0.4815], ["B", 0.5202, 0.5874, 0.2547], ["Ti", 0.8517, 0.381, 0.8708], ["B", 0.5129, 0.8681, 0.9548], ["B", 0.8722, 0.907, 0.8556], ["B", 0.3487, 0.4777, 0.713], ["O", 0.409, 0.5722, 0.7185], ["O", 0.3954, 0.1112, 0.9948], ["B", 0.6207, 0.3846, 0.8872], ["B", 0.0865, 0.8714, 0.4844], ["O", 0.3421, 0.0149, 0.5513], ["O", 0.1697, 0.041, 0.6591], ["O", 0.6455, 0.0574, 0.2079], ["O", 0.1551, 0.9942, 0.8496], ["B", 0.5425, 0.1858, 0.5291], ["B", 0.2973, 0.1454, 0.0258], ["O", 0.4758, 0.5467, 0.3493], ["O", 0.5721, 0.261, 0.4535], ["O", 0.0105, 0.79, 0.2296], ["O", 0.457, 0.1605, 0.7997], ["O", 0.2935, 0.3207, 0.3239], ["B", 0.7101, 0.014, 0.8721], ["O", 0.9886, 0.7306, 0.0477], ["O", 0.6033, 0.2361, 0.2631], ["Ti", 0.3381, 0.7369, 0.7491], ["B", 0.1588, 0.1014, 0.1694], ["O", 0.8008, 0.5062, 0.4477], ["B", 0.1284, 0.0566, 0.7626], ["O", 0.6189, 0.4991, 0.4739], ["O", 0.0656, 0.42, 0.0649], ["B", 0.2129, 0.8995, 0.8563], ["B", 0.7095, 0.4509, 0.4216], ["O", 0.4269, 0.8615, 0.0242], ["O", 0.244, 0.648, 0.3197], ["O", 0.2748, 0.4877, 0.2298], ["O", 0.3131, 0.6902, 0.8889], ["B", 0.0002, 0.1797, 0.859], ["O", 0.5164, 0.9712, 0.6689], ["B", 0.9683, 0.7336, 0.5502], ["O", 0.6136, 0.4638, 0.807], ["O", 0.002, 0.6018, 0.1895], ["O", 0.5646, 0.8901, 0.5003], ["B", 0.4175, 0.8847, 0.1346], ["O", 0.331, 0.3265, 0.1382], ["B", 0.3005, 0.3784, 0.2293], ["O", 0.2786, 0.4534, 0.7929], ["O", 0.4536, 0.6303, 0.1786], ["B", 0.3102, 0.316, 0.6044], ["O", 0.3565, 0.4163, 0.6226], ["O", 0.7981, 0.443, 0.7492], ["B", 0.6396, 0.8169, 0.5324], ["B", 0.2338, 0.4648, 0.8924], ["O", 0.6881, 0.5793, 0.6716], ["O", 0.9502, 0.8527, 0.908], ["O", 0.2407, 0.0829, 0.0982], ["O", 0.2339, 0.6864, 0.6594], ["O", 0.6826, 0.6961, 0.0935], ["B", 0.2497, 0.738, 0.9664], ["B", 0.5389, 0.9823, 0.5582], ["O", 0.9917, 0.9751, 0.2722], ["O", 0.9019, 0.437, 0.1737], ["B", 0.7455, 0.8833, 0.711], ["B", 0.458, 0.6316, 0.6343], ["O", 0.5579, 0.0777, 0.5076], ["O", 0.9839, 0.8278, 0.4916], ["O", 0.7099, 0.8433, 0.6189], ["B", 0.5927, 0.9646, 0.1867], ["Ti", 0.7467, 0.6144, 0.539], ["O", 0.2324, 0.477, 0.4198], ["B", 0.9055, 0.5467, 0.1881], ["B", 0.6478, 0.8, 0.087], ["B", 0.6047, 0.1605, 0.1827], ["O", 0.111, 0.9615, 0.4259], ["O", 0.2569, 0.3026, 0.5085], ["O", 0.482, 0.9621, 0.1802], ["O", 0.671, 0.9417, 0.7812], ["Ti", 0.3132, 0.6836, 0.1896], ["O", 0.346, 0.8273, 0.1956], ["O", 0.1967, 0.8355, 0.9466], ["O", 0.2876, 0.4355, 0.9849], ["B", 0.0132, 0.1961, 0.0599], ["B", 0.7074, 0.6275, 0.1781], ["O", 0.0532, 0.6835, 0.6016], ["B", 0.9689, 0.3789, 0.1087], ["B", 0.0476, 0.4698, 0.9661], ["O", 0.4662, 0.5945, 0.5322], ["O", 0.4927, 0.9004, 0.8487], ["O", 0.7048, 0.3609, 0.3609], ["B", 0.5206, 0.546, 0.4511], ["O", 0.9412, 0.4811, 0.9345], ["B", 0.2604, 0.3681, 0.419], ["O", 0.0498, 0.1333, 0.7708], ["O", 0.0711, 0.1665, 0.1489], ["O", 0.5715, 0.1861, 0.0831], ["O", 0.2806, 0.8704, 0.7738], ["O", 0.1701, 0.8249, 0.5421], ["O", 0.9576, 0.9161, 0.0919], ["O", 0.8133, 0.9899, 0.9024], ["O", 0.9255, 0.258, 0.8383], ["B", 0.6995, 0.4958, 0.7432], ["B", 0.0017, 0.7075, 0.1561], ["B", 0.551, 0.9384, 0.764], ["O", 0.6311, 0.5824, 0.2444], ["B", 0.2593, 0.0253, 0.6049], ["O", 0.7208, 0.3654, 0.9352], ["O", 0.6421, 0.0868, 0.9046], ["O", 0.2354, 0.6874, 0.0647], ["O", 0.9372, 0.2776, 0.0758], ["O", 0.5327, 0.3256, 0.9141], ["O", 0.4676, 0.7374, 0.6657], ["O", 0.3236, 0.2338, 0.6777], ["O", 0.8695, 0.6878, 0.5588], ["B", 0.4296, 0.2027, 0.7045], ["B", 0.2911, 0.3376, 0.0342], ["O", 0.5061, 0.2242, 0.6249], ["Ti", 0.5189, 0.1782, 0.9408], ["B", 0.1533, 0.7311, 0.5999], ["B", 0.2483, 0.5383, 0.328], ["B", 0.6264, 0.2806, 0.3592], ["B", 0.0882, 0.9983, 0.3246]]}, "structure_after_r2scan": {"lattice_angstrom": [[13.547, 0.138, 0.642], [0.138, 12.397, 0.395], [0.642, 0.395, 12.072]], "sites_fractional": [["O", 0.7608, 0.5588, 0.1343], ["O", 0.3124, 0.2842, 0.9901], ["O", 0.5757, 0.8341, 0.9659], ["O", 0.84, 0.8633, 0.7494], ["B", 0.9416, 0.8417, 0.0148], ["O", 0.2058, 0.0487, 0.259], ["O", 0.0726, 0.1832, 0.9815], ["O", 0.1205, 0.5334, 0.9199], ["O", 0.6219, 0.8426, 0.152], ["B", 0.0284, 0.8638, 0.1724], ["O", 0.7006, 0.7301, 0.4637], ["B", 0.5124, 0.6218, 0.2665], ["Ti", 0.8837, 0.4081, 0.8704], ["B", 0.4855, 0.8796, 0.9463], ["B", 0.8472, 0.8995, 0.8529], ["B", 0.3241, 0.4719, 0.7392], ["O", 0.3688, 0.5713, 0.7284], ["O", 0.4413, 0.1541, 0.9819], ["B", 0.6766, 0.377, 0.8677], ["B", 0.104, 0.8478, 0.4688], ["O", 0.3142, 0.0295, 0.5578], ["O", 0.1467, 0.043, 0.668], ["O", 0.6439, 0.0151, 0.215], ["O", 0.1468, 0.9986, 0.8655], ["B", 0.5288, 0.1704, 0.5191], ["B", 0.3484, 0.1838, 0.0231], ["O", 0.4777, 0.6051, 0.3772], ["O", 0.5668, 0.2567, 0.4532], ["O", 0.0058, 0.7593, 0.2107], ["O", 0.4057, 0.071, 0.7593], ["O", 0.271, 0.3376, 0.3571], ["B", 0.6984, 0.0038, 0.8405], ["O", 0.9094, 0.742, 0.0588], ["O", 0.6495, 0.1833, 0.2918], ["Ti", 0.2901, 0.7306, 0.7475], ["B", 0.2109, 0.1174, 0.1666], ["O", 0.7675, 0.5132, 0.3836], ["B", 0.1186, 0.0628, 0.7789], ["O", 0.6004, 0.4867, 0.4508], ["O", 0.0425, 0.436, 0.078], ["B", 0.2012, 0.9041, 0.8684], ["B", 0.6834, 0.453, 0.3882], ["O", 0.4103, 0.8847, 0.0311], ["O", 0.2501, 0.6674, 0.3515], ["O", 0.2831, 0.5101, 0.2619], ["O", 0.2922, 0.6931, 0.8984], ["B", 0.0285, 0.2058, 0.8859], ["O", 0.5034, 0.9431, 0.6515], ["B", 0.9908, 0.7035, 0.5051], ["O", 0.674, 0.4407, 0.7706], ["O", 0.915, 0.6009, 0.2005], ["O", 0.6078, 0.8881, 0.4995], ["B", 0.412, 0.9043, 0.1413], ["O", 0.3163, 0.3485, 0.1657], ["B", 0.2895, 0.3994, 0.2598], ["O", 0.2585, 0.4497, 0.8281], ["O", 0.4482, 0.6621, 0.194], ["B", 0.2954, 0.3108, 0.638], ["O", 0.3435, 0.4025, 0.6584], ["O", 0.8502, 0.4579, 0.7352], ["B", 0.6819, 0.8194, 0.5238], ["B", 0.212, 0.4848, 0.9243], ["O", 0.7425, 0.5525, 0.6195], ["O", 0.9268, 0.8718, 0.9075], ["O", 0.296, 0.1129, 0.0959], ["O", 0.182, 0.6746, 0.6955], ["O", 0.6534, 0.686, 0.0549], ["B", 0.2505, 0.7486, 0.9856], ["B", 0.556, 0.9692, 0.5531], ["O", 0.0851, 0.9274, 0.2244], ["O", 0.8765, 0.4206, 0.167], ["B", 0.757, 0.8889, 0.6951], ["B", 0.4239, 0.6283, 0.6388], ["O", 0.5651, 0.0694, 0.5002], ["O", 0.0189, 0.7991, 0.4474], ["O", 0.7451, 0.8343, 0.6045], ["B", 0.5832, 0.9421, 0.1799], ["Ti", 0.7827, 0.6139, 0.4847], ["O", 0.2357, 0.4946, 0.4588], ["B", 0.8496, 0.528, 0.1685], ["B", 0.6141, 0.7876, 0.0593], ["B", 0.6331, 0.1257, 0.2056], ["O", 0.1427, 0.9339, 0.406], ["O", 0.2404, 0.3148, 0.5497], ["O", 0.485, 0.966, 0.175], ["O", 0.6913, 0.9667, 0.7362], ["Ti", 0.3191, 0.7133, 0.2152], ["O", 0.3428, 0.8559, 0.2174], ["O", 0.1995, 0.8454, 0.9687], ["O", 0.2491, 0.4603, 0.024], ["B", 0.0612, 0.2139, 0.0884], ["B", 0.6748, 0.6156, 0.1416], ["O", 0.046, 0.6595, 0.587], ["B", 0.9641, 0.3752, 0.1293], ["B", 0.0364, 0.4959, 0.98], ["O", 0.4895, 0.5761, 0.5707], ["O", 0.4686, 0.9099, 0.8412], ["O", 0.6874, 0.3572, 0.3383], ["B", 0.5246, 0.5579, 0.4643], ["O", 0.9465, 0.5104, 0.9376], ["B", 0.2484, 0.3836, 0.4569], ["O", 0.0549, 0.1478, 0.7945], ["O", 0.1341, 0.1895, 0.1551], ["O", 0.6095, 0.1745, 0.1065], ["O", 0.2533, 0.8697, 0.7742], ["O", 0.1527, 0.8111, 0.5584], ["O", 0.992, 0.9063, 0.0759], ["O", 0.7746, 0.9664, 0.9005], ["O", 0.962, 0.2886, 0.8744], ["B", 0.756, 0.4841, 0.7087], ["B", 0.9421, 0.7006, 0.1575], ["B", 0.4599, 0.9774, 0.7489], ["O", 0.6093, 0.5953, 0.2345], ["B", 0.2328, 0.0309, 0.611], ["O", 0.7583, 0.3759, 0.9269], ["O", 0.6327, 0.0779, 0.8825], ["O", 0.2552, 0.7068, 0.0927], ["O", 0.9771, 0.2663, 0.1333], ["O", 0.598, 0.313, 0.9029], ["O", 0.4006, 0.7347, 0.6412], ["O", 0.3046, 0.2161, 0.7019], ["O", 0.9096, 0.6526, 0.4794], ["B", 0.39, 0.1547, 0.6836], ["B", 0.2928, 0.3663, 0.0582], ["O", 0.4582, 0.1954, 0.6016], ["Ti", 0.5717, 0.18, 0.9684], ["B", 0.1264, 0.7138, 0.6142], ["B", 0.2543, 0.5583, 0.3618], ["B", 0.6334, 0.2653, 0.3604], ["B", 0.1427, 0.9684, 0.2968]]}, "run_times": ["r²SCAN and HSE06 on the channel's crystal in our DFT code (8 atoms): 8 s on 16 vCPUs (Intel Xeon).", "melt, quench and vibrations of the glass with PET-MAD, 6 runs (130 atoms): 2,050 to 2,421 s each on 4 vCPUs (Intel Xeon).", "r²SCAN relaxation of the glass in our DFT code, 6 runs (130 atoms): 234 to 874 s each on 16 vCPUs (AMD EPYC).", "levels of the glass in our DFT code, once with HSE06 and twice with dielectric-dependent PBE0, 6 runs (130 atoms): 256 to 439 s each on 16 vCPUs (AMD EPYC).", "melt and quench of the insulator on the channel with PET-MAD, 10 runs (300 atoms): 1,694 to 3,412 s each on 16 vCPUs (AMD EPYC).", "r²SCAN relaxation of the stack in our DFT code, 10 runs (396 atoms): 283 to 618 s each on 16 vCPUs (Intel Xeon)."]}